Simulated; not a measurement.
{"formula": "KLiThSe3", "space_group": "Cmcm", "property": "refractive index and optical absorption", "method": {"name": "r²SCAN+rVV10 by independent particles, moved to HSE06's gap, without excitons, local fields, phonons or spin–orbit coupling", "program": "dft", "known_error": "In our tests on 54 crystals with direct gaps over 1.2 eV, it missed the refractive index measured below the gap by 3% on average, while Abbe numbers were about a quarter too high, and absorption near the edge was often only half the measured."}, "notes": ["The onsets share the error of HSE06's gap. In our tests on 150 semiconductors to which it gave 1 to 4 eV, HSE06 missed the measured gap by 0.3 eV on average, and was up to about 1 eV too narrow in ionic ones.", "Coordinates of k are in the reciprocal axes of the conventional cell.", "The remaining notes are on the crystal's structure and ground state.", "The gap in r²SCAN+rVV10 is typically 20 to 30% too narrow, by our tests."], "structure": {"cell": {"a": 4.311, "b": 14.001, "c": 11.159}, "sites": [["K", "4c", 0, 0.2569, 0.25], ["Li", "4c", 0, 0.5355, 0.25], ["Th", "4a", 0, 0, 0], ["Se", "4c", 0, 0.9372, 0.25], ["Se", "8f", 0, 0.3687, 0.5595]], "relaxed_in": "r²SCAN+rVV10", "starting_structure": "a calculated one from the Open Quantum Materials Database"}, "values": {"refractive_index_at_long_wavelengths": 2.31, "electronic_permittivity": 5.33, "refractive_index_at_589_nm": 2.46, "refractive_index_at_589_nm_by_polarisation": {"along a": 2.56, "along b": 2.33, "along c": 2.48}, "birefringence_at_long_wavelengths": 0.184, "birefringence_at_589_nm": 0.236, "abbe_number": 11, "onset_of_direct_absorption_at_1_per_μm_eV": 3.45, "onset_above_band_gap_eV": 0.33, "onset_of_direct_absorption_at_10_per_μm_eV": 3.64, "direct_absorption_at_589_nm_per_μm": 0, "efficiency_of_an_ideal_solar_cell_0.5_μm_thick_by_direct_absorption_percent": 1.3}, "ground_state": {"method": "r²SCAN+rVV10", "program": "dft", "energy_above_hull_meV_per_atom": 2, "magnetic_order": "none"}, "notes_on_the_results": {"notes": ["Every transition is moved up by 0.37 eV, which makes the least direct gap 3.16 eV, as in HSE06. The band gap in HSE06 is 3.12 eV, and without phonons nothing is absorbed between the two.", "The transition across r²SCAN+rVV10's least direct gap, at the zone-boundary point k = (0, 1, 0), is forbidden or nearly so: its Kane energy 2|p|²/m is under 0.01 eV. The first transition at that point whose mean Kane energy is 1 eV or more lies 0.28 eV higher.", "Some polarisation reaches 1 per μm at 3.43 eV, and at 3.58 eV all of them do, a spread of 0.15 eV. By axis, it is first reached at 3.43 eV along a, 3.58 eV along b and 3.55 eV along c.", "Up to 10 eV, the mean ε₂, smoothed by 0.1 eV, has peaks of 9.4 at 4.4 eV and 6.7 at 7.2 eV.", "Sunlight (AM1.5G) offers 1.3 mA/cm² above the band gap of 3.12 eV, of which a film 500 nm thick on a mirror, with no reflection at its front, absorbs 0.5. With only the radiative loss of a perfect absorber with that gap, a film's efficiency would be 1.3%.", "Spin–orbit coupling, which is left out, narrows the band gap by 0.10 eV, but hardly changes the least direct one."]}, "run_times": {"this_property": ["HSE06 single point with band energies (12 atoms, 24 k-points, bands at 5 k-points): 28 s on 16 vCPUs (Intel Xeon).", "r²SCAN+rVV10 single point with independent-particle optics (12 atoms, 81 k-points, 157 bands, k·p interpolation between the k-points): 3.6 min on 4 vCPUs (Intel Xeon).", "r²SCAN+rVV10 single point with independent-particle optics (12 atoms, 81 k-points, 1 k-point for the optics, 50 empty bands): 72 s on 4 vCPUs (Intel Xeon).", "Together these used 27 vCPU-minutes."]}}